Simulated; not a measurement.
{"material": "amorphous Al₄₈La₂₃B₁₆Si₁₃ oxynitride with 31% N", "nominal_atomic_percent": {"Al": 20.38, "B": 6.79, "La": 9.77, "N": 17.84, "O": 39.7, "Si": 5.52}, "how_its_cells_were_made": "The learned potential PET-MAD-S 1.6 cooled 6 melts of about 100 atoms (starting temperature 3800 to 4200 K) at 100 to 110 K/ps, with its pressure corrected to DFT's, to 45% of their starting temperature, and then to 300 K in a few ps. VASP, in r²SCAN+rVV10 without spin, then relaxed each glass's atoms and volume at 0 K. Springs kept the hot anions from pairing. So fast a quench leaves more disorder than a real glass has, and the composition may really crystallise or unmix.", "caution": "Some of these results are doubtful; see the notes after them.", "cell": "Number 5 of 6. One cell's values scatter about the glass's.", "atoms_in_the_cell": {"Al": 21, "B": 7, "La": 10, "N": 18, "O": 40, "Si": 5}, "structure": {"method": "A learned potential's quench, last relaxed in r²SCAN+rVV10 by our DFT code.", "cubic_cell_side_angstrom": 10.844, "positions_angstrom": {"Al": [[2.18, 3.28, 2.39], [2.77, 4.04, 8.49], [6.97, 4.49, 10.43], [2.26, 1.73, 10.64], [10.28, 1.64, 1.87], [6.18, 2.12, 8.9], [7.57, 7.03, 10.78], [2.35, 1.14, 5.54], [9.5, 8.34, 9.47], [8.37, 4.01, 2.03], [6.45, 9.36, 0.28], [8.57, 7.35, 6.56], [3.24, 0.98, 8.32], [0.31, 5.32, 2.75], [1.16, 0.17, 3.33], [0.58, 2.63, 7.89], [7.53, 1.27, 0.25], [10.49, 0.46, 10.2], [1.48, 8.07, 2.08], [6.87, 6.33, 2.5], [1.33, 8.37, 9.84]], "B": [[6.68, 4.64, 4.36], [3.73, 9.73, 9.72], [3.2, 8.22, 7.66], [2.06, 4.58, 4.73], [4.52, 2.38, 6.8], [10.41, 7.37, 4.16], [4.74, 0.42, 10.43]], "La": [[0.2, 9.85, 6.95], [4.04, 6.34, 0.69], [5.38, 5.64, 7.7], [0.63, 6.15, 6.81], [9.04, 9.47, 2.19], [9.9, 2.08, 4.95], [5.19, 0.33, 3.68], [4.02, 6.87, 4.5], [6.96, 9.86, 7.79], [0.09, 5.43, 10.51]], "N": [[9.98, 7.56, 5.38], [10.55, 1.04, 8.51], [8.97, 8.64, 7.76], [6.77, 3.81, 8.61], [5.17, 9.92, 9.98], [5.55, 4.52, 5.09], [2.92, 8.81, 9.03], [3.28, 0.24, 10.18], [7.71, 1.08, 9.13], [9.35, 3.09, 7.43], [4.3, 2.03, 5.42], [5.49, 1.58, 10.81], [0.07, 7.17, 2.93], [2.24, 2.38, 8.97], [2.99, 3.95, 3.87], [4.96, 1.38, 7.78], [7.67, 4.89, 3.54], [5.18, 2.62, 2.8]], "O": [[7.77, 8.89, 10.06], [7.03, 7.91, 5.89], [1.12, 9.73, 2.14], [9.1, 2.57, 2.79], [5.24, 4.2, 0.38], [6.35, 7.81, 1.06], [8.36, 5.68, 7.16], [2.09, 8.04, 6.84], [5.3, 8.83, 4.2], [3.19, 2.6, 1.05], [2.85, 0.39, 3.91], [7.64, 3.04, 0.63], [1.62, 7.44, 0.42], [1.64, 4.8, 1.64], [4.07, 3.62, 7.31], [7.54, 5.54, 1.05], [3.43, 5.47, 9.23], [8.68, 0.58, 6.63], [2.99, 7.5, 2.66], [6.43, 6.22, 9.72], [0.26, 7.32, 8.9], [0.98, 2.05, 2.84], [0.68, 4.69, 4.37], [1.2, 2.47, 6.19], [2.48, 0.15, 7.02], [5.17, 6.07, 2.68], [10.13, 0.3, 3.07], [9.34, 7.26, 0.05], [2.5, 5.37, 5.77], [8.87, 4.79, 9.62], [9.24, 0.72, 0.6], [0.69, 0.23, 5.08], [10.8, 9.56, 10.06], [4.45, 7.88, 7.26], [9.95, 4.7, 1.67], [7.52, 10.12, 4.24], [0.95, 4.42, 8.31], [6.98, 10.66, 1.32], [0.66, 1.5, 0.41], [7.64, 7.71, 3.32]], "Si": [[4.91, 2.8, 1.13], [6.9, 8.65, 4.43], [4.54, 3.33, 4.27], [8.97, 1.48, 7.99], [8.37, 4.31, 8.13]]}}, "density": {"method": "The volume that VASP's r²SCAN+rVV10 gave after the learned potential's quench.", "known_error": "It was 4% from the measured density (root mean square) in 45 oxide glasses and dense films.", "g_per_cm3": 3.99}, "thermal_conductivity": {"method": "Calculated by the harmonic theory of Allen and Feldman, in r²SCAN+rVV10 without spin, by our plane-wave PAW DFT code. That relaxed the cell's atoms again at its volume, to 0.003 eV/Å, and found its force constants by perturbation theory, at 500 eV and Γ. They were interpolated to 4×4×4 wavevectors, with the long-ranged forces of the Born charges. A mode's diffusivity sums its couplings to the others by the heat flux, and we gave that sum's delta function a Gaussian's standard deviation of 1.4 meV, which is four spacings of the lower half of the modes. The modes have Bose–Einstein statistics, and the structure is frozen at every temperature. Anharmonicity, the long free paths of sound waves, any electrons' heat and a film's interfaces are left out.", "known_error": "It usually reads low, and it failed its check on films. For about 55 bulk oxide glasses at room temperature, it gave a median 0.8 of the measured value, and 0.65 to 1.1 for eight in ten. About a quarter of those were measured as diffusivities, which we multiplied by our own heat capacities. For 19 oxide and nitride films the median was 0.8 too, but that range was 0.5 to 1.6, and it predicted the changes between one laboratory's films no better than assuming none. In–Zn and In–Ga–Zn oxides read 0.45 to 0.75, and no oxide of Hf or Zr could be checked. Other temperatures are nearly unchecked, and the cold values can be much lower still, as Si₃N₄'s was at 100 K.", "at_300_k_w_per_m_k": 0.81, "along_x_y_and_z_at_300_k_w_per_m_k": [0.802, 0.803, 0.825], "by_temperature_w_per_m_k": {"100 K": 0.353, "150 K": 0.521, "200 K": 0.648, "250 K": 0.742, "300 K": 0.81, "400 K": 0.899, "500 K": 0.95, "600 K": 0.981}}, "dielectric_response": {"method": "Perturbation theory in r²SCAN+rVV10 by our DFT code, on a shifted 2×2×2 mesh, with the ions' part from the harmonic modes at Γ. One soft mode can dominate that part in a cell.", "known_error": "These weren't themselves checked against measurements. In 356 oxide cells both constants were a median 2% above those of a method in VASP, whose static constant erred by about 25% against measured oxides. That one was 1.6 to 1.8 times too high for five of nine films with much La or Zr, and only 0.4 to 0.6 of the four highest measured constants, those of Nb₂O₅, SrTa₂O₆, LaLuO₃ and a bismuth borate.", "electronic_dielectric_constant": 3.52, "static_dielectric_constant": 12.9, "mean_born_charges_e": {"Al": 2.72, "B": 1.85, "La": 4.01, "N": -2.31, "O": -2.09, "Si": 3.02}}, "notes_on_the_results": {"caution": ["In this cell, as last relaxed in r²SCAN+rVV10 by our DFT code, boron has only two neighbours within 2 Å at 2 of 7 sites. The learned potential's fast quench often leaves such atoms, which a real glass needn't have. In r²SCAN+rVV10, cells with them typically have a harmonic mode at 1,800 to 2,100 cm⁻¹, which cells without them lack."]}, "run_times": ["r²SCAN+rVV10 relaxation, perturbation theory with a field and Allen–Feldman sums in our DFT code (101 atoms): 515 s on 16 vCPUs (AMD EPYC)."]}